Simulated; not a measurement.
{"formula": "Rb3Mg2Cl7", "space_group": "I4/mmm", "property": "effective masses", "method": {"name": "r²SCAN+rVV10 without spin–orbit coupling or phonons, as the bare bands' conductivity masses, averaged over each edge's carriers at 300 K", "program": "The DFT code and BoltzTraP2 26.3.1", "known_error": "We have no test on bands as narrow as its holes', whose masses depend strongly on the functional, and whose real carriers often hop as small polarons, while in our tests the electrons' masses of 12 semiconductors were 8% off HSE06's."}, "notes": ["A carrier's mass is the harmonic mean over directions.", "The distance to the next band is the least at one k-point, among the states within 0.1 eV of the edge.", "Coordinates of k are in the reciprocal axes of the conventional cell.", "The remaining notes are on the crystal's structure and ground state.", "The gap of a halide in r²SCAN+rVV10 is typically 25 to 35% too narrow, by our tests."], "structure": {"cell": {"a": 4.964, "c": 25.958}, "sites": [["Rb", "2a", 0, 0, 0], ["Rb", "4e", 0, 0, 0.1826], ["Mg", "4e", 0, 0, 0.4026], ["Cl", "2b", 0, 0, 0.5], ["Cl", "4e", 0, 0, 0.3074], ["Cl", "8g", 0, 0.5, 0.0945]], "relaxed_in": "r²SCAN+rVV10", "starting_structure": "a calculated one, made by putting other elements into a structure from the Materials Project or the Crystallography Open Database and relaxing it with the learned potential PET-OMat"}, "values": {"electron_mass_mₑ": 0.44, "electron_masses_by_direction_mₑ": {"in the ab plane": 0.4, "along c": 0.54}, "electron_density_of_states_mass_mₑ": 0.43, "effective_density_of_conduction_states_at_300_K_per_cm3": 7.1e+18, "conduction_bottom_at": "Γ", "distance_to_the_next_conduction_band_eV": 0.51, "hole_mass_mₑ": 5.2, "hole_masses_by_direction_mₑ": {"in the ab plane": 4.0, "along c": 12}, "hole_density_of_states_mass_mₑ": 8.9, "effective_density_of_valence_states_at_300_K_per_cm3": 6.7e+20, "valence_top_at": "zone-boundary point k = (0.5, 0.5, 0)", "distance_to_the_next_valence_band_eV": 0.0}, "ground_state": {"method": "r²SCAN+rVV10", "program": "dft", "energy_above_hull_meV_per_atom": 0, "magnetic_order": "none"}, "run_times": {"this_property": ["r²SCAN+rVV10 single point with band energies, 2 runs (12 atoms, 49 k-points): 6 s (bands at 3 k-points) and 9 s (bands at 30 k-points) on 4 vCPUs (Intel Xeon).", "r²SCAN+rVV10 single point with band energies, 4 runs (12 atoms, 49 k-points): from 11 s (bands at 177 k-points) to 22 s (bands at 161 k-points) on 16 vCPUs (AMD EPYC), summing to 63 s.", "BoltzTraP2, band interpolation and Boltzmann transport (12 atoms, 8 bands, 331 irreducible k-points): 12 s on 4 vCPUs (AMD EPYC).", "Together these used 19 vCPU-minutes."]}}